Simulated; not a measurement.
{"formula": "PtTe", "space_group": "R-3m", "property": "orbital make-up of the electronic states", "method": {"name": "r²SCAN+rVV10, with Löwdin's projections of the states", "program": "our DFT code", "known_error": "In our tests on 61 crystals, our DFT code and VASP agreed within 0.05 eV on a centre and 1 point on a share nine times in ten, but another choice of orbitals often changes a share by 10 to 60% of itself, and typically moves a centre by 0.1 eV, or by 0.3 for an early metal's d and 0.7 for a metal's p."}, "notes": ["Our DFT code projects the states on free atoms' orbitals, made orthogonal by Löwdin's method, and our own script averages over energy, so counts and shares are approximate.", "A shell's centre is the mean energy of the middle 80% of its filled states, over all its element's atoms, and its marks are the means around their 10% and 90% points. Its count includes its share of the bonds, so a formally empty shell has one too.", "Energies are from the Fermi level, and states are counted down to −12 eV, or −17 for Te 5s and Te 5p. A shell may have gaps between its marks, so its centre is a mean and needn't be a level. Weight in a distant band can pull a mark far out, and the centre too.", "Densities of states are of both spins, and are converged to about 5%, except beside narrow peaks and in dips. Those at the Fermi level are averaged over about 0.1 eV, so beside a steep edge they take in its tail.", "The rest of the states lies in shells that aren't named, such as most elements' outer s, or in no orbital, as between the atoms. Most metals' empty p shells aren't projected on, so their neighbours' counts and shares take in part of that weight.", "These states are calculated without spin–orbit coupling, which would split Pt 5d and Te 5p."], "caution": "The crystal's structure or ground state is in some doubt; see the notes after the results.", "structure": {"cell": {"a": 3.964, "c": 20.212}, "sites": [["Pt", "6c", 0, 0, 0.1301], ["Te", "6c", 0, 0, 0.4024]], "relaxed_in": "r²SCAN+rVV10", "starting_structure": "a measured one from the Crystallography Open Database"}, "values": {"filled_shells": {"Pt 5d": {"electrons_per_atom": 8.9, "centre_eV": -3.49, "lower_mark_eV": -5.6, "upper_mark_eV": -1.7}, "Te 5s": {"electrons_per_atom": 1.9, "centre_eV": -11.8, "lower_mark_eV": -12.9, "upper_mark_eV": -5.8}, "Te 5p": {"electrons_per_atom": 4.0, "centre_eV": -3.74, "lower_mark_eV": -6.4, "upper_mark_eV": -0.7}}, "states_at_the_fermi_level_per_eV_per_atom": 0.44, "mean_states_per_eV_per_atom_in_ranges_from_the_fermi_level": {"−1.5 to 0 eV": 0.54, "−0.3 to 0 eV": 0.48, "0 to 0.3 eV": 0.43, "0 to 1.5 eV": 0.34}, "shares_at_the_fermi_level_percent": {"Te 5p": 62, "Pt 5d": 27, "Te 5s": 2, "the rest": 9}, "states_at_the_fermi_level_per_eV_per_atom_of_its_element": {"Pt 5d": 0.24, "Te 5s": 0.018, "Te 5p": 0.55}}, "ground_state": {"method": "r²SCAN+rVV10", "program": "our DFT code", "energy_above_hull_meV_per_atom": 0, "magnetic_order": "none"}, "notes_on_the_results": {"notes": ["Within 1.5 eV of the Fermi level the density of states, per eV and atom and averaged over about 0.1 eV, is highest (0.72) at the lower end of that range. Within 1.5 eV of the Fermi level it is lowest (0.25) at +1.05 eV.", "The remaining notes are on the crystal's structure and ground state.", "Learned potentials relaxed some other structures of this formula and put them higher, and DFT didn't calculate them, so one may still be lower."]}, "run_times": {"this_property": ["Our DFT code, r²SCAN+rVV10 single point with density of states (4 atoms, 11×11×11 k-mesh, 19×19×19 k-mesh for the density of states): 7 s on 16 vCPUs (AMD EPYC)."]}}